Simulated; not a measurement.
{"formula": "Ag4ScF7", "space_group": "C2/m", "property": "effective masses", "method": {"name": "r²SCAN without spin–orbit coupling or phonons, as the bare bands' conductivity masses, averaged over each edge's carriers at 300 K", "program": "The DFT code and BoltzTraP2 26.3.1"}, "notes": ["A carrier's mass is the harmonic mean over directions.", "The distance to the next band is the least at one k-point, among the states within 0.1 eV of the edge.", "Coordinates of k are in the reciprocal axes of the conventional cell.", "The remaining notes are on the crystal's structure and ground state.", "r²SCAN puts Cu's and Ag's filled d levels too high, so such a compound's gap is typically 1 to 2 eV too narrow, and can close."], "caution": "Some of these results are doubtful; see the notes after them.", "values": {"electron_mass_mₑ": 0.59, "electron_masses_by_direction_mₑ": {"along b": 0.48, "at 26° from [10−1]": 0.64, "at 28° from [101]": 0.69}, "electron_density_of_states_mass_mₑ": 0.59, "effective_density_of_conduction_states_at_300_K_per_cm3": 1.1e+19, "conduction_bottom_at": "Γ", "distance_to_the_next_conduction_band_eV": 1.93, "hole_mass_mₑ": 6.8, "hole_masses_by_direction_mₑ": {"along b": 3.3, "at 2° from c": 8.2, "at 2° from the normal to the bc plane": 47}, "hole_density_of_states_mass_mₑ": 11, "effective_density_of_valence_states_at_300_K_per_cm3": 9e+20, "valence_top_at": "near k = (0.08, 0.1, −0.5)", "distance_to_the_next_valence_band_eV": 0.01}, "structure": {"cell": {"a": 16.534, "b": 4.028, "c": 5.506, "beta": 103.06}, "sites": [["Ag", "4i", 0.2891, 0, 0.7801], ["Ag", "4i", 0.4099, 0, 0.4625], ["Sc", "2a", 0, 0, 0], ["F", "2b", 0, 0.5, 0], ["F", "4i", 0.0672, 0, 0.7418], ["F", "4i", 0.1047, 0, 0.2695], ["F", "4i", 0.2742, 0, 0.2295]], "relaxed_in": "r²SCAN", "starting_structure": "a calculated one from the Alexandria database"}, "ground_state": {"method": "r²SCAN", "program": "dft", "energy_above_hull_meV_per_atom": 60, "magnetic_order": "none"}, "notes_on_the_results": {"notes": ["The gap of these bands, 1.31 eV, is well under HSE06's with spin–orbit coupling, 2.57, so their edges may be other states than the real ones, or have other shapes.", "The remaining notes are on the crystal's structure and ground state.", "The crystal's relaxation moved far from the starting structure."], "on_the_method": {"known_error": "We have no test on bands as narrow as its holes', whose masses depend strongly on the functional, and whose real carriers often hop as small polarons."}}, "run_times": {"this_property": ["r²SCAN single point with band energies, 2 runs (12 atoms, 48 k-points): 7 s (bands at 1 k-point) and 13 s (bands at 80 k-points) on 4 vCPUs (AMD EPYC).", "r²SCAN single point with band energies, 4 runs (12 atoms, 48 k-points): from 11 s (bands at 295 k-points) to 16 s (bands at 320 k-points) on 16 vCPUs (AMD EPYC), summing to 54 s.", "BoltzTraP2, band interpolation and Boltzmann transport (12 atoms, 5 bands, 589 irreducible k-points): 7 s on 4 vCPUs (AMD EPYC).", "Together these used 16 vCPU-minutes."]}}